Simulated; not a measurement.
{"material": "amorphous Ga₀.₇Al₀.₃O₁.₅ on GaN", "family": "amorphous insulators on GaN and silicon carbide", "design": {"channel": "GaN", "host": "Ga", "guest": "Al", "share": 0.3, "nitrogen": 0}, "what": "one periodic stack of amorphous Ga₀.₇Al₀.₃O₁.₅ and GaN(0001), with two interfaces", "formula": "Al15Ga155H18N120O84", "method": "Quenched from the melt with the learned potential PET-MAD, and partly relaxed in r²SCAN with the channel's inner planes held. The barriers use this stack's line-up, HSE06 edges for the channel, and dielectric-dependent PBE0 edges for the vibrating glass. The channel is two mirrored halves, whose backs are capped with hydrogen and face each other across a gap.", "check_against_measurements": {"summary": "Barriers for holes were compared with 18 photoemission values from three groups, mostly of simple oxides on GaN. A change of insulator within one group's values was 0.63 eV off, against 1.03 eV for predicting no change, but among the metal oxides alone it was hardly better than predicting no change. Barriers for electrons failed the same check (1.6 eV off, no better than no change), and oxynitrides, the interface's own dipole and the other properties are unchecked.", "properties": {"barrier for holes": {"bar": "missed, with an error in a change of 0.63 eV, where 0.5 was allowed and predicting no change gives 1.03", "least_change_taken_as_resolved": "0.65 eV"}}, "failed": {"barrier for electrons": "an error in a change of 1.63 eV, against a bar of 0.50 and 1.60 for predicting no change"}}, "known_limit": "Against 12 measured cases on GaN and SiC, ten of this method's conduction edges were within about 0.8 eV, as often high as low. MgO's was about 3 eV too low, and that of an oxide of Al and Ti 1.5 eV too high. So a change in the barrier for electrons between insulators was no better than predicting none.", "caveats": ["By our own rule, a cell is partly crystallised if its cations' strongest Bragg peak is over half a perfect crystal's. Glassy ones have 0.15 to 0.4 of it, and some lie between.", "The hybrid's gaps of these glasses can miss those of real films by about 2 eV either way. Silica's is 9.9 eV against a measured 8.9 (Afanas'ev and Stesmans, 2000), and MgO's barriers on GaN are 2.3 eV for holes and 0.1 for electrons, against a measured 1.2 and 2.8 (Supardan and colleagues, 2019)."], "against_photoemission": "This very pair wasn't compared. In the check's Ga₂O₃ on GaN, the insulator's conduction edge over the channel's valence edge is 0.38 eV below one group's measured value, and the barrier for holes is within 0.1 eV of one group's measured value. This design may miss by another amount.", "quench_ps": 13.8, "partly_crystallised": false, "strongest_bragg_peak_of_the_cations": 0.215, "barriers_ev": {"electrons": 1.303, "holes": 0.92}, "r2scan_gap_at_one_k_point_ev": 1.901, "largest_force_left_ev_angstrom": 0.056, "structure_from_learned_potential": {"lattice_angstrom": [[9.567, 5.524, 0.0], [-9.567, 5.524, 0.0], [0.0, 0.0, 48.107]], "sites_fractional": [["Ga", 0.9951, 0.5025, 0.5821], ["Ga", 0.1666, 0.8343, 0.5826], ["Ga", 0.9991, 0.9996, 0.5831], ["Ga", 0.1625, 0.3356, 0.5822], ["Ga", 0.3317, 0.6675, 0.5817], ["Ga", 0.3264, 0.1657, 0.5849], ["Ga", 0.4957, 0.4983, 0.5822], ["Ga", 0.6641, 0.8317, 0.5818], ["Ga", 0.4956, 0.9991, 0.5819], ["Ga", 0.6569, 0.3287, 0.583], ["Ga", 0.8312, 0.6652, 0.5828], ["Ga", 0.827, 0.1663, 0.5823], ["N", 0.1639, 0.6652, 0.5694], ["N", 0.3315, 0.0043, 0.5698], ["N", 0.1626, 0.1679, 0.5705], ["N", 0.3301, 0.4994, 0.5692], ["N", 0.4981, 0.8332, 0.5689], ["N", 0.4914, 0.3304, 0.5695], ["N", 0.6641, 0.6632, 0.5696], ["N", 0.8329, 0.0015, 0.5701], ["N", 0.6624, 0.1659, 0.5691], ["N", 0.8259, 0.497, 0.57], ["N", 0.9973, 0.8323, 0.5697], ["N", 0.9952, 0.334, 0.5698], ["Ga", 0.1665, 0.6666, 0.529], ["Ga", 0.3333, 0.0013, 0.5293], ["Ga", 0.1667, 0.1667, 0.5295], ["Ga", 0.3332, 0.5, 0.5289], ["Ga", 0.4999, 0.8335, 0.5288], ["Ga", 0.4985, 0.3324, 0.5293], ["Ga", 0.6664, 0.6659, 0.5291], ["Ga", 0.8337, 0.0004, 0.5293], ["Ga", 0.6661, 0.1667, 0.529], ["Ga", 0.8319, 0.4994, 0.5293], ["Ga", 0.9997, 0.8332, 0.5293], ["Ga", 0.9994, 0.3334, 0.5291], ["N", 0.0, 0.5, 0.5159], ["N", 0.1667, 0.8333, 0.5159], ["N", 0.0, 0.0, 0.5159], ["N", 0.1667, 0.3333, 0.5159], ["N", 0.3333, 0.6667, 0.5159], ["N", 0.3333, 0.1667, 0.5159], ["N", 0.5, 0.5, 0.5159], ["N", 0.6667, 0.8333, 0.5159], ["N", 0.5, 0.0, 0.5159], ["N", 0.6667, 0.3333, 0.5159], ["N", 0.8333, 0.6667, 0.5159], ["N", 0.8333, 0.1667, 0.5159], ["Ga", 0.0, 0.5, 0.4753], ["Ga", 0.1667, 0.8333, 0.4753], ["Ga", 0.0, 0.0, 0.4753], ["Ga", 0.1667, 0.3333, 0.4753], ["Ga", 0.3333, 0.6667, 0.4753], ["Ga", 0.3333, 0.1667, 0.4753], ["Ga", 0.5, 0.5, 0.4753], ["Ga", 0.6667, 0.8333, 0.4753], ["Ga", 0.5, 0.0, 0.4753], ["Ga", 0.6667, 0.3333, 0.4753], ["Ga", 0.8333, 0.6667, 0.4753], ["Ga", 0.8333, 0.1667, 0.4753], ["N", 0.1667, 0.6667, 0.462], ["N", 0.3333, 1.0, 0.462], ["N", 0.1667, 0.1667, 0.462], ["N", 0.3333, 0.5, 0.462], ["N", 0.5, 0.8333, 0.462], ["N", 0.5, 0.3333, 0.462], ["N", 0.6667, 0.6667, 0.462], ["N", 0.8333, 1.0, 0.462], ["N", 0.6667, 0.1667, 0.462], ["N", 0.8333, 0.5, 0.462], ["N", 0.0, 0.8333, 0.462], ["N", 1.0, 0.3333, 0.462], ["Ga", 0.1667, 0.6667, 0.4213], ["Ga", 0.3333, 1.0, 0.4213], ["Ga", 0.1667, 0.1667, 0.4213], ["Ga", 0.3333, 0.5, 0.4213], ["Ga", 0.5, 0.8333, 0.4213], ["Ga", 0.5, 0.3333, 0.4213], ["Ga", 0.6667, 0.6667, 0.4213], ["Ga", 0.8333, 1.0, 0.4213], ["Ga", 0.6667, 0.1667, 0.4213], ["Ga", 0.8333, 0.5, 0.4213], ["Ga", 0.0, 0.8333, 0.4213], ["Ga", 1.0, 0.3333, 0.4213], ["N", 0.0, 0.5, 0.408], ["N", 0.1667, 0.8333, 0.408], ["N", 0.0, 0.0, 0.408], ["N", 0.1667, 0.3333, 0.408], ["N", 0.3333, 0.6667, 0.408], ["N", 0.3333, 0.1667, 0.408], ["N", 0.5, 0.5, 0.408], ["N", 0.6667, 0.8333, 0.408], ["N", 0.5, 0.0, 0.408], ["N", 0.6667, 0.3333, 0.408], ["N", 0.8333, 0.6667, 0.408], ["N", 0.8333, 0.1667, 0.408], ["Ga", 0.0, 0.5, 0.3673], ["Ga", 0.1667, 0.8333, 0.3673], ["Ga", 0.0, 0.0, 0.3673], ["Ga", 0.1667, 0.3333, 0.3673], ["Ga", 0.3333, 0.6667, 0.3673], ["Ga", 0.3333, 0.1667, 0.3673], ["Ga", 0.5, 0.5, 0.3673], ["Ga", 0.6667, 0.8333, 0.3673], ["Ga", 0.5, 0.0, 0.3673], ["Ga", 0.6667, 0.3333, 0.3673], ["Ga", 0.8333, 0.6667, 0.3673], ["Ga", 0.8333, 0.1667, 0.3673], ["N", 0.1667, 0.6667, 0.354], ["N", 0.3333, 1.0, 0.354], ["N", 0.1667, 0.1667, 0.354], ["N", 0.3333, 0.5, 0.354], ["N", 0.5, 0.8333, 0.354], ["N", 0.5, 0.3333, 0.354], ["N", 0.6667, 0.6667, 0.354], ["N", 0.8333, 1.0, 0.354], ["N", 0.6667, 0.1667, 0.354], ["N", 0.8333, 0.5, 0.354], ["N", 0.0, 0.8333, 0.354], ["N", 1.0, 0.3333, 0.354], ["H", 0.3333, 1.0, 0.3328], ["H", 0.1667, 0.1667, 0.3328], ["H", 0.3333, 0.5, 0.3328], ["H", 0.5, 0.8333, 0.3328], ["H", 0.6667, 0.6667, 0.3328], ["H", 0.6667, 0.1667, 0.3328], ["H", 0.8333, 0.5, 0.3328], ["H", 0.0, 0.8333, 0.3328], ["H", 1.0, 0.3333, 0.3328], ["Ga", 0.003, 0.4965, 0.9971], ["Ga", 0.174, 0.8373, 0.0018], ["Ga", 0.0053, 0.0032, 0.0007], ["Ga", 0.169, 0.3298, 0.9979], ["Ga", 0.3333, 0.66, 0.9982], ["Ga", 0.3425, 0.1687, 0.0018], ["Ga", 0.5036, 0.4997, 0.0033], ["Ga", 0.6677, 0.8291, 0.0002], ["Ga", 0.5066, 0.9984, 0.003], ["Ga", 0.679, 0.3402, 0.0014], ["Ga", 0.8442, 0.6704, 0.9991], ["Ga", 0.8388, 0.1623, 0.999], ["N", 0.1687, 0.6648, 0.0113], ["N", 0.3415, 0.002, 0.0148], ["N", 0.1744, 0.1687, 0.013], ["N", 0.3324, 0.4952, 0.0136], ["N", 0.499, 0.8268, 0.0137], ["N", 0.5085, 0.3346, 0.0146], ["N", 0.6741, 0.6668, 0.0133], ["N", 0.8347, 0.9959, 0.0135], ["N", 0.6752, 0.1691, 0.0128], ["N", 0.8451, 0.5049, 0.0135], ["N", 0.0084, 0.8392, 0.0143], ["N", 0.0026, 0.3308, 0.0123], ["Ga", 0.1666, 0.6654, 0.0531], ["Ga", 0.3339, 0.0002, 0.0549], ["Ga", 0.1675, 0.1675, 0.0538], ["Ga", 0.3321, 0.499, 0.0539], ["Ga", 0.4993, 0.8312, 0.0541], ["Ga", 0.5012, 0.3334, 0.0547], ["Ga", 0.6687, 0.6675, 0.054], ["Ga", 0.8334, 0.9994, 0.054], ["Ga", 0.6687, 0.1676, 0.054], ["Ga", 0.836, 0.5016, 0.0538], ["Ga", 0.0007, 0.8342, 0.0542], ["Ga", 0.0004, 0.3333, 0.0531], ["N", 0.0, 0.5, 0.0673], ["N", 0.1667, 0.8333, 0.0673], ["N", 0.0, 0.0, 0.0673], ["N", 0.1667, 0.3333, 0.0673], ["N", 0.3333, 0.6667, 0.0673], ["N", 0.3333, 0.1667, 0.0673], ["N", 0.5, 0.5, 0.0673], ["N", 0.6667, 0.8333, 0.0673], ["N", 0.5, 0.0, 0.0673], ["N", 0.6667, 0.3333, 0.0673], ["N", 0.8333, 0.6667, 0.0673], ["N", 0.8333, 0.1667, 0.0673], ["Ga", 0.0, 0.5, 0.108], ["Ga", 0.1667, 0.8333, 0.108], ["Ga", 0.0, 0.0, 0.108], ["Ga", 0.1667, 0.3333, 0.108], ["Ga", 0.3333, 0.6667, 0.108], ["Ga", 0.3333, 0.1667, 0.108], ["Ga", 0.5, 0.5, 0.108], ["Ga", 0.6667, 0.8333, 0.108], ["Ga", 0.5, 0.0, 0.108], ["Ga", 0.6667, 0.3333, 0.108], ["Ga", 0.8333, 0.6667, 0.108], ["Ga", 0.8333, 0.1667, 0.108], ["N", 0.1667, 0.6667, 0.1213], ["N", 0.3333, 1.0, 0.1213], ["N", 0.1667, 0.1667, 0.1213], ["N", 0.3333, 0.5, 0.1213], ["N", 0.5, 0.8333, 0.1213], ["N", 0.5, 0.3333, 0.1213], ["N", 0.6667, 0.6667, 0.1213], ["N", 0.8333, 1.0, 0.1213], ["N", 0.6667, 0.1667, 0.1213], ["N", 0.8333, 0.5, 0.1213], ["N", 0.0, 0.8333, 0.1213], ["N", 1.0, 0.3333, 0.1213], ["Ga", 0.1667, 0.6667, 0.162], ["Ga", 0.3333, 1.0, 0.162], ["Ga", 0.1667, 0.1667, 0.162], ["Ga", 0.3333, 0.5, 0.162], ["Ga", 0.5, 0.8333, 0.162], ["Ga", 0.5, 0.3333, 0.162], ["Ga", 0.6667, 0.6667, 0.162], ["Ga", 0.8333, 1.0, 0.162], ["Ga", 0.6667, 0.1667, 0.162], ["Ga", 0.8333, 0.5, 0.162], ["Ga", 0.0, 0.8333, 0.162], ["Ga", 1.0, 0.3333, 0.162], ["N", 0.0, 0.5, 0.1753], ["N", 0.1667, 0.8333, 0.1753], ["N", 0.0, 0.0, 0.1753], ["N", 0.1667, 0.3333, 0.1753], ["N", 0.3333, 0.6667, 0.1753], ["N", 0.3333, 0.1667, 0.1753], ["N", 0.5, 0.5, 0.1753], ["N", 0.6667, 0.8333, 0.1753], ["N", 0.5, 0.0, 0.1753], ["N", 0.6667, 0.3333, 0.1753], ["N", 0.8333, 0.6667, 0.1753], ["N", 0.8333, 0.1667, 0.1753], ["Ga", 0.0, 0.5, 0.216], ["Ga", 0.1667, 0.8333, 0.216], ["Ga", 0.0, 0.0, 0.216], ["Ga", 0.1667, 0.3333, 0.216], ["Ga", 0.3333, 0.6667, 0.216], ["Ga", 0.3333, 0.1667, 0.216], ["Ga", 0.5, 0.5, 0.216], ["Ga", 0.6667, 0.8333, 0.216], ["Ga", 0.5, 0.0, 0.216], ["Ga", 0.6667, 0.3333, 0.216], ["Ga", 0.8333, 0.6667, 0.216], ["Ga", 0.8333, 0.1667, 0.216], ["N", 0.1667, 0.6667, 0.2293], ["N", 0.3333, 1.0, 0.2293], ["N", 0.1667, 0.1667, 0.2293], ["N", 0.3333, 0.5, 0.2293], ["N", 0.5, 0.8333, 0.2293], ["N", 0.5, 0.3333, 0.2293], ["N", 0.6667, 0.6667, 0.2293], ["N", 0.8333, 1.0, 0.2293], ["N", 0.6667, 0.1667, 0.2293], ["N", 0.8333, 0.5, 0.2293], ["N", 0.0, 0.8333, 0.2293], ["N", 1.0, 0.3333, 0.2293], ["H", 0.3333, 1.0, 0.2505], ["H", 0.1667, 0.1667, 0.2505], ["H", 0.3333, 0.5, 0.2505], ["H", 0.5, 0.8333, 0.2505], ["H", 0.6667, 0.6667, 0.2505], ["H", 0.6667, 0.1667, 0.2505], ["H", 0.8333, 0.5, 0.2505], ["H", 0.0, 0.8333, 0.2505], ["H", 1.0, 0.3333, 0.2505], ["O", 0.8214, 0.1877, 0.7099], ["O", 0.9904, 0.4599, 0.958], ["O", 0.2878, 0.4605, 0.674], ["O", 0.0676, 0.8737, 0.9165], ["O", 0.5064, 0.9849, 0.6198], ["O", 0.0642, 0.1474, 0.6739], ["O", 0.1309, 0.2981, 0.9599], ["Al", 0.224, 0.847, 0.6529], ["Ga", 0.6785, 0.8518, 0.6805], ["O", 0.6605, 0.7474, 0.7633], ["Ga", 0.3875, 0.5452, 0.8891], ["O", 0.5297, 0.609, 0.9129], ["Al", 0.8327, 0.4148, 0.9376], ["O", 0.8944, 0.5368, 0.9112], ["O", 0.9615, 0.8545, 0.7663], ["O", 0.8237, 0.1942, 0.6209], ["Al", 0.7321, 0.0425, 0.7301], ["O", 0.4057, 0.3298, 0.7214], ["O", 0.6753, 0.0293, 0.7634], ["Ga", 0.0053, 0.2631, 0.8754], ["Ga", 0.579, 0.1904, 0.9062], ["Al", 0.0454, 0.9813, 0.8887], ["Ga", 0.4999, 0.8274, 0.64], ["Ga", 0.832, 0.8346, 0.6357], ["O", 0.8399, 0.6746, 0.6223], ["Ga", 0.3517, 0.6752, 0.6909], ["O", 0.1679, 0.7409, 0.8827], ["Ga", 0.4441, 0.4735, 0.6971], ["O", 0.1624, 0.5706, 0.7038], ["O", 0.4857, 0.3595, 0.6719], ["O", 0.6095, 0.299, 0.6197], ["O", 0.5068, 0.697, 0.6671], ["O", 0.8324, 0.8424, 0.6728], ["O", 0.1837, 0.8366, 0.6189], ["Ga", 0.963, 0.856, 0.8054], ["Ga", 0.5206, 0.1571, 0.8402], ["Al", 0.5282, 0.3562, 0.952], ["Ga", 0.916, 0.5908, 0.6447], ["Al", 0.9823, 0.1386, 0.9407], ["O", 0.064, 0.7137, 0.6664], ["O", 0.5037, 0.9952, 0.9642], ["O", 0.8962, 0.7068, 0.9632], ["Ga", 0.2944, 0.0939, 0.7972], ["O", 0.6298, 0.1884, 0.8113], ["O", 0.3726, 0.9723, 0.7909], ["Ga", 0.5091, 0.2492, 0.7007], ["Ga", 0.4906, 0.6402, 0.9471], ["O", 0.6949, 0.3881, 0.9637], ["Al", 0.2505, 0.2324, 0.7397], ["O", 0.6272, 0.8145, 0.9621], ["O", 0.3192, 0.6123, 0.9605], ["O", 0.3617, 0.6662, 0.6197], ["O", 0.6218, 0.9512, 0.9098], ["Ga", 0.9867, 0.3414, 0.6354], ["Ga", 0.7707, 0.9852, 0.8311], ["Al", 0.0203, 0.1038, 0.7096], ["O", 0.9226, 0.0086, 0.9103], ["O", 0.6809, 0.3538, 0.7178], ["O", 0.3967, 0.1826, 0.9637], ["O", 0.4265, 0.0761, 0.714], ["Ga", 0.9887, 0.7035, 0.8961], ["O", 0.3726, 0.1919, 0.83], ["O", 0.0118, 0.2733, 0.9147], ["O", 0.2643, 0.197, 0.7736], ["Ga", 0.7779, 0.7138, 0.8535], ["O", 1.0, 0.9878, 0.6221], ["Ga", 0.1168, 0.3853, 0.6955], ["O", 0.9522, 0.8144, 0.8712], ["O", 0.7227, 0.8487, 0.8591], ["O", 0.8208, 0.7018, 0.8184], ["Ga", 0.2453, 0.9885, 0.7075], ["O", 0.9747, 0.495, 0.6211], ["Al", 0.5806, 0.7073, 0.7323], ["O", 0.4991, 0.4883, 0.9648], ["O", 0.0869, 0.1494, 0.8668], ["Ga", 0.6519, 0.9874, 0.946], ["Ga", 0.6504, 0.1243, 0.6414], ["Al", 0.2139, 0.8135, 0.8027], ["O", 0.126, 0.2814, 0.7241], ["O", 0.4085, 0.0268, 0.9153], ["O", 0.5355, 0.3359, 0.9171], ["O", 0.4658, 0.4656, 0.621], ["O", 0.0701, 0.4223, 0.8559], ["O", 0.9725, 0.3598, 0.6721], ["Ga", 0.3342, 0.5038, 0.6368], ["Ga", 0.7501, 0.5382, 0.7095], ["O", 0.588, 0.9137, 0.8173], ["Ga", 0.7652, 0.9731, 0.8891], ["O", 0.6524, 0.9751, 0.6596], ["O", 0.3483, 0.8082, 0.667], ["O", 0.8822, 0.9807, 0.8029], ["O", 0.9153, 0.621, 0.7281], ["Al", 0.03, 0.7563, 0.7517], ["O", 0.2285, 0.0469, 0.8796], ["O", 0.2558, 0.7298, 0.8285], ["O", 0.3858, 0.6633, 0.8622], ["O", 0.2302, 0.5315, 0.9053], ["O", 0.571, 0.2601, 0.8718], ["O", 0.3891, 0.385, 0.8741], ["O", 0.6294, 0.2162, 0.6699], ["O", 0.2236, 0.9936, 0.6683], ["O", 0.8282, 0.1108, 0.9611], ["Ga", 0.1887, 0.6002, 0.8645], ["O", 0.7359, 0.241, 0.9244], ["O", 0.1987, 0.893, 0.964], ["O", 0.1475, 0.9296, 0.8138], ["O", 0.8297, 0.501, 0.6774], ["O", 0.4407, 0.9757, 0.858], ["O", 0.6335, 0.6083, 0.7091], ["O", 0.1003, 0.7106, 0.778], ["Al", 0.5584, 0.4105, 0.8838], ["Ga", 0.7878, 0.3091, 0.6914], ["Ga", 0.0544, 0.6523, 0.7021], ["Ga", 0.1459, 0.086, 0.6489], ["Al", 0.3654, 0.0163, 0.9506], ["Ga", 0.2717, 0.2079, 0.8594], ["O", 0.827, 0.1164, 0.8614], ["O", 0.1553, 0.3658, 0.621], ["Al", 0.4811, 0.3226, 0.6364], ["Ga", 0.4394, 0.8201, 0.8408], ["O", 0.8785, 0.0119, 0.733], ["O", 0.0168, 0.0123, 0.9617], ["Ga", 0.8223, 0.9072, 0.7663], ["O", 0.1546, 0.8163, 0.723], ["O", 0.6204, 0.869, 0.7151], ["O", 0.4077, 0.6011, 0.72], ["O", 0.6908, 0.5593, 0.8725], ["Al", 0.0295, 0.8636, 0.9512], ["Ga", 0.5677, 0.0343, 0.7902], ["O", 0.3097, 0.1829, 0.6245], ["Ga", 0.2997, 0.9306, 0.8839], ["O", 0.6725, 0.8204, 0.6194], ["O", 0.1496, 0.0679, 0.7222], ["Ga", 0.134, 0.4423, 0.937]]}, "structure_after_r2scan": {"lattice_angstrom": [[9.567, 5.524, 0.0], [-9.567, 5.524, 0.0], [0.0, 0.0, 48.107]], "sites_fractional": [["Ga", 0.9944, 0.5018, 0.5825], ["Ga", 0.1665, 0.8343, 0.5828], ["Ga", 0.9985, 0.9988, 0.5834], ["Ga", 0.1624, 0.3355, 0.5825], ["Ga", 0.3311, 0.667, 0.582], ["Ga", 0.3262, 0.1658, 0.5851], ["Ga", 0.4953, 0.4979, 0.5826], ["Ga", 0.6634, 0.8309, 0.5822], ["Ga", 0.4956, 0.9987, 0.5824], ["Ga", 0.6566, 0.3293, 0.5833], ["Ga", 0.8307, 0.6643, 0.583], ["Ga", 0.8265, 0.1656, 0.5826], ["N", 0.1633, 0.6647, 0.5696], ["N", 0.3318, 0.0045, 0.5699], ["N", 0.1621, 0.1675, 0.5707], ["N", 0.3299, 0.4992, 0.5694], ["N", 0.4977, 0.8328, 0.5691], ["N", 0.4907, 0.3304, 0.5695], ["N", 0.6636, 0.6627, 0.5698], ["N", 0.8322, 0.0009, 0.5702], ["N", 0.6621, 0.1659, 0.5694], ["N", 0.8261, 0.4969, 0.57], ["N", 0.997, 0.8319, 0.5698], ["N", 0.9948, 0.3336, 0.57], ["Ga", 0.1664, 0.6665, 0.5292], ["Ga", 0.3335, 0.0014, 0.5295], ["Ga", 0.1667, 0.1667, 0.5297], ["Ga", 0.3333, 0.4999, 0.5291], ["Ga", 0.4999, 0.8335, 0.529], ["Ga", 0.4984, 0.3325, 0.5294], ["Ga", 0.6663, 0.6657, 0.5293], ["Ga", 0.8336, 0.0004, 0.5295], ["Ga", 0.666, 0.1667, 0.5292], ["Ga", 0.832, 0.4995, 0.5294], ["Ga", 0.9997, 0.8331, 0.5294], ["Ga", 0.9993, 0.3334, 0.5293], ["N", 0.0, 0.5, 0.5159], ["N", 0.1667, 0.8333, 0.5159], ["N", 0.0, 0.0, 0.5159], ["N", 0.1667, 0.3333, 0.5159], ["N", 0.3333, 0.6667, 0.5159], ["N", 0.3333, 0.1667, 0.5159], ["N", 0.5, 0.5, 0.5159], ["N", 0.6667, 0.8333, 0.5159], ["N", 0.5, 0.0, 0.5159], ["N", 0.6667, 0.3333, 0.5159], ["N", 0.8333, 0.6667, 0.5159], ["N", 0.8333, 0.1667, 0.5159], ["Ga", 0.0, 0.5, 0.4753], ["Ga", 0.1667, 0.8333, 0.4753], ["Ga", 0.0, 0.0, 0.4753], ["Ga", 0.1667, 0.3333, 0.4753], ["Ga", 0.3333, 0.6667, 0.4753], ["Ga", 0.3333, 0.1667, 0.4753], ["Ga", 0.5, 0.5, 0.4753], ["Ga", 0.6667, 0.8333, 0.4753], ["Ga", 0.5, 0.0, 0.4753], ["Ga", 0.6667, 0.3333, 0.4753], ["Ga", 0.8333, 0.6667, 0.4753], ["Ga", 0.8333, 0.1667, 0.4753], ["N", 0.1667, 0.6667, 0.462], ["N", 0.3333, 1.0, 0.462], ["N", 0.1667, 0.1667, 0.462], ["N", 0.3333, 0.5, 0.462], ["N", 0.5, 0.8333, 0.462], ["N", 0.5, 0.3333, 0.462], ["N", 0.6667, 0.6667, 0.462], ["N", 0.8333, 1.0, 0.462], ["N", 0.6667, 0.1667, 0.462], ["N", 0.8333, 0.5, 0.462], ["N", 0.0, 0.8333, 0.462], ["N", 1.0, 0.3333, 0.462], ["Ga", 0.1667, 0.6667, 0.4213], ["Ga", 0.3333, 1.0, 0.4213], ["Ga", 0.1667, 0.1667, 0.4213], ["Ga", 0.3333, 0.5, 0.4213], ["Ga", 0.5, 0.8333, 0.4213], ["Ga", 0.5, 0.3333, 0.4213], ["Ga", 0.6667, 0.6667, 0.4213], ["Ga", 0.8333, 1.0, 0.4213], ["Ga", 0.6667, 0.1667, 0.4213], ["Ga", 0.8333, 0.5, 0.4213], ["Ga", 0.0, 0.8333, 0.4213], ["Ga", 1.0, 0.3333, 0.4213], ["N", 0.0, 0.5, 0.408], ["N", 0.1667, 0.8333, 0.408], ["N", 0.0, 0.0, 0.408], ["N", 0.1667, 0.3333, 0.408], ["N", 0.3333, 0.6667, 0.408], ["N", 0.3333, 0.1667, 0.408], ["N", 0.5, 0.5, 0.408], ["N", 0.6667, 0.8333, 0.408], ["N", 0.5, 0.0, 0.408], ["N", 0.6667, 0.3333, 0.408], ["N", 0.8333, 0.6667, 0.408], ["N", 0.8333, 0.1667, 0.408], ["Ga", 0.0, 0.5, 0.3673], ["Ga", 0.1667, 0.8333, 0.3673], ["Ga", 0.0, 0.0, 0.3673], ["Ga", 0.1667, 0.3333, 0.3673], ["Ga", 0.3333, 0.6667, 0.3673], ["Ga", 0.3333, 0.1667, 0.3673], ["Ga", 0.5, 0.5, 0.3673], ["Ga", 0.6667, 0.8333, 0.3673], ["Ga", 0.5, 0.0, 0.3673], ["Ga", 0.6667, 0.3333, 0.3673], ["Ga", 0.8333, 0.6667, 0.3673], ["Ga", 0.8333, 0.1667, 0.3673], ["N", 0.1667, 0.6667, 0.354], ["N", 0.3333, 1.0, 0.354], ["N", 0.1667, 0.1667, 0.354], ["N", 0.3333, 0.5, 0.354], ["N", 0.5, 0.8333, 0.354], ["N", 0.5, 0.3333, 0.354], ["N", 0.6667, 0.6667, 0.354], ["N", 0.8333, 1.0, 0.354], ["N", 0.6667, 0.1667, 0.354], ["N", 0.8333, 0.5, 0.354], ["N", 0.0, 0.8333, 0.354], ["N", 1.0, 0.3333, 0.354], ["H", 0.3333, 1.0, 0.3328], ["H", 0.1667, 0.1667, 0.3328], ["H", 0.3333, 0.5, 0.3328], ["H", 0.5, 0.8333, 0.3328], ["H", 0.6667, 0.6667, 0.3328], ["H", 0.6667, 0.1667, 0.3328], ["H", 0.8333, 0.5, 0.3328], ["H", 0.0, 0.8333, 0.3328], ["H", 1.0, 0.3333, 0.3328], ["Ga", 0.0012, 0.4967, 0.9971], ["Ga", 0.1723, 0.8382, 0.0016], ["Ga", 0.0041, 0.004, 0.0006], ["Ga", 0.1678, 0.3311, 0.9978], ["Ga", 0.3327, 0.6618, 0.9985], ["Ga", 0.3412, 0.1698, 0.0017], ["Ga", 0.5019, 0.5008, 0.003], ["Ga", 0.6668, 0.8309, 0.9999], ["Ga", 0.5049, 0.9991, 0.0029], ["Ga", 0.6771, 0.3411, 0.0013], ["Ga", 0.8424, 0.6713, 0.9991], ["Ga", 0.8378, 0.1633, 0.9991], ["N", 0.1671, 0.6656, 0.0114], ["N", 0.3402, 0.0031, 0.0147], ["N", 0.1733, 0.1697, 0.013], ["N", 0.3313, 0.496, 0.0137], ["N", 0.4987, 0.8287, 0.0139], ["N", 0.5073, 0.3358, 0.0145], ["N", 0.6725, 0.668, 0.0131], ["N", 0.834, 0.9969, 0.0136], ["N", 0.6741, 0.1701, 0.0127], ["N", 0.8437, 0.5056, 0.0135], ["N", 0.0073, 0.8401, 0.0144], ["N", 0.0017, 0.3316, 0.0124], ["Ga", 0.1663, 0.6656, 0.053], ["Ga", 0.3339, 0.0003, 0.0548], ["Ga", 0.1674, 0.1677, 0.0537], ["Ga", 0.3319, 0.499, 0.0539], ["Ga", 0.4993, 0.8315, 0.0541], ["Ga", 0.5011, 0.3336, 0.0546], ["Ga", 0.6685, 0.6677, 0.0538], ["Ga", 0.8332, 0.9994, 0.0539], ["Ga", 0.6686, 0.1678, 0.0538], ["Ga", 0.8359, 0.5017, 0.0537], ["Ga", 0.0006, 0.8343, 0.0542], ["Ga", 0.0003, 0.3334, 0.0531], ["N", 0.0, 0.5, 0.0673], ["N", 0.1667, 0.8333, 0.0673], ["N", 0.0, 0.0, 0.0673], ["N", 0.1667, 0.3333, 0.0673], ["N", 0.3333, 0.6667, 0.0673], ["N", 0.3333, 0.1667, 0.0673], ["N", 0.5, 0.5, 0.0673], ["N", 0.6667, 0.8333, 0.0673], ["N", 0.5, 0.0, 0.0673], ["N", 0.6667, 0.3333, 0.0673], ["N", 0.8333, 0.6667, 0.0673], ["N", 0.8333, 0.1667, 0.0673], ["Ga", 0.0, 0.5, 0.108], ["Ga", 0.1667, 0.8333, 0.108], ["Ga", 0.0, 0.0, 0.108], ["Ga", 0.1667, 0.3333, 0.108], ["Ga", 0.3333, 0.6667, 0.108], ["Ga", 0.3333, 0.1667, 0.108], ["Ga", 0.5, 0.5, 0.108], ["Ga", 0.6667, 0.8333, 0.108], ["Ga", 0.5, 0.0, 0.108], ["Ga", 0.6667, 0.3333, 0.108], ["Ga", 0.8333, 0.6667, 0.108], ["Ga", 0.8333, 0.1667, 0.108], ["N", 0.1667, 0.6667, 0.1213], ["N", 0.3333, 1.0, 0.1213], ["N", 0.1667, 0.1667, 0.1213], ["N", 0.3333, 0.5, 0.1213], ["N", 0.5, 0.8333, 0.1213], ["N", 0.5, 0.3333, 0.1213], ["N", 0.6667, 0.6667, 0.1213], ["N", 0.8333, 1.0, 0.1213], ["N", 0.6667, 0.1667, 0.1213], ["N", 0.8333, 0.5, 0.1213], ["N", 0.0, 0.8333, 0.1213], ["N", 1.0, 0.3333, 0.1213], ["Ga", 0.1667, 0.6667, 0.162], ["Ga", 0.3333, 1.0, 0.162], ["Ga", 0.1667, 0.1667, 0.162], ["Ga", 0.3333, 0.5, 0.162], ["Ga", 0.5, 0.8333, 0.162], ["Ga", 0.5, 0.3333, 0.162], ["Ga", 0.6667, 0.6667, 0.162], ["Ga", 0.8333, 1.0, 0.162], ["Ga", 0.6667, 0.1667, 0.162], ["Ga", 0.8333, 0.5, 0.162], ["Ga", 0.0, 0.8333, 0.162], ["Ga", 1.0, 0.3333, 0.162], ["N", 0.0, 0.5, 0.1753], ["N", 0.1667, 0.8333, 0.1753], ["N", 0.0, 0.0, 0.1753], ["N", 0.1667, 0.3333, 0.1753], ["N", 0.3333, 0.6667, 0.1753], ["N", 0.3333, 0.1667, 0.1753], ["N", 0.5, 0.5, 0.1753], ["N", 0.6667, 0.8333, 0.1753], ["N", 0.5, 0.0, 0.1753], ["N", 0.6667, 0.3333, 0.1753], ["N", 0.8333, 0.6667, 0.1753], ["N", 0.8333, 0.1667, 0.1753], ["Ga", 0.0, 0.5, 0.216], ["Ga", 0.1667, 0.8333, 0.216], ["Ga", 0.0, 0.0, 0.216], ["Ga", 0.1667, 0.3333, 0.216], ["Ga", 0.3333, 0.6667, 0.216], ["Ga", 0.3333, 0.1667, 0.216], ["Ga", 0.5, 0.5, 0.216], ["Ga", 0.6667, 0.8333, 0.216], ["Ga", 0.5, 0.0, 0.216], ["Ga", 0.6667, 0.3333, 0.216], ["Ga", 0.8333, 0.6667, 0.216], ["Ga", 0.8333, 0.1667, 0.216], ["N", 0.1667, 0.6667, 0.2293], ["N", 0.3333, 1.0, 0.2293], ["N", 0.1667, 0.1667, 0.2293], ["N", 0.3333, 0.5, 0.2293], ["N", 0.5, 0.8333, 0.2293], ["N", 0.5, 0.3333, 0.2293], ["N", 0.6667, 0.6667, 0.2293], ["N", 0.8333, 1.0, 0.2293], ["N", 0.6667, 0.1667, 0.2293], ["N", 0.8333, 0.5, 0.2293], ["N", 0.0, 0.8333, 0.2293], ["N", 1.0, 0.3333, 0.2293], ["H", 0.3333, 1.0, 0.2505], ["H", 0.1667, 0.1667, 0.2505], ["H", 0.3333, 0.5, 0.2505], ["H", 0.5, 0.8333, 0.2505], ["H", 0.6667, 0.6667, 0.2505], ["H", 0.6667, 0.1667, 0.2505], ["H", 0.8333, 0.5, 0.2505], ["H", 0.0, 0.8333, 0.2505], ["H", 1.0, 0.3333, 0.2505], ["O", 0.8153, 0.1875, 0.7103], ["O", 0.9847, 0.4584, 0.9583], ["O", 0.282, 0.4571, 0.6743], ["O", 0.064, 0.8741, 0.9162], ["O", 0.5105, 0.9845, 0.6202], ["O", 0.0603, 0.1435, 0.6738], ["O", 0.1267, 0.2982, 0.96], ["Al", 0.2222, 0.8462, 0.6531], ["Ga", 0.6752, 0.8424, 0.6809], ["O", 0.6541, 0.7472, 0.7639], ["Ga", 0.3848, 0.5476, 0.8894], ["O", 0.5294, 0.618, 0.9128], ["Al", 0.8273, 0.4146, 0.9377], ["O", 0.8898, 0.5371, 0.9115], ["O", 0.9561, 0.8519, 0.7662], ["O", 0.8248, 0.1915, 0.6213], ["Al", 0.7256, 0.0395, 0.7297], ["O", 0.3992, 0.3288, 0.7219], ["O", 0.6684, 0.0279, 0.763], ["Ga", 1.0, 0.2642, 0.8751], ["Ga", 0.5751, 0.188, 0.9057], ["Al", 0.0407, 0.9822, 0.8886], ["Ga", 0.4969, 0.8252, 0.6406], ["Ga", 0.8311, 0.8316, 0.6359], ["O", 0.8397, 0.6724, 0.6224], ["Ga", 0.3464, 0.6734, 0.6914], ["O", 0.1617, 0.7407, 0.8827], ["Ga", 0.4386, 0.472, 0.6974], ["O", 0.1573, 0.5699, 0.704], ["O", 0.4826, 0.3593, 0.6722], ["O", 0.6124, 0.3067, 0.6199], ["O", 0.501, 0.691, 0.6673], ["O", 0.8288, 0.8327, 0.6731], ["O", 0.1885, 0.8397, 0.619], ["Ga", 0.9568, 0.8545, 0.8053], ["Ga", 0.5152, 0.1571, 0.8399], ["Al", 0.5254, 0.3588, 0.9515], ["Ga", 0.9131, 0.5871, 0.645], ["Al", 0.9781, 0.1378, 0.9406], ["O", 0.0621, 0.7121, 0.6661], ["O", 0.5004, 0.9975, 0.9642], ["O", 0.8935, 0.709, 0.9633], ["Ga", 0.2884, 0.0947, 0.7975], ["O", 0.6259, 0.1904, 0.8111], ["O", 0.3681, 0.9745, 0.7911], ["Ga", 0.5016, 0.2483, 0.7013], ["Ga", 0.4879, 0.645, 0.9469], ["O", 0.6914, 0.3912, 0.9638], ["Al", 0.2434, 0.2322, 0.7402], ["O", 0.6254, 0.8194, 0.962], ["O", 0.319, 0.6175, 0.9611], ["O", 0.3601, 0.6651, 0.62], ["O", 0.6189, 0.9579, 0.9093], ["Ga", 0.9868, 0.3399, 0.6356], ["Ga", 0.7661, 0.9855, 0.8309], ["Al", 0.0158, 0.1018, 0.7095], ["O", 0.9174, 0.0076, 0.9104], ["O", 0.674, 0.3514, 0.718], ["O", 0.3944, 0.1852, 0.9636], ["O", 0.421, 0.075, 0.7144], ["Ga", 0.982, 0.7031, 0.8959], ["O", 0.3672, 0.1921, 0.8304], ["O", 0.005, 0.2717, 0.9146], ["O", 0.2568, 0.1978, 0.7742], ["Ga", 0.7725, 0.714, 0.8535], ["O", 0.9988, 0.9854, 0.6223], ["Ga", 0.1117, 0.3852, 0.6959], ["O", 0.947, 0.8156, 0.8711], ["O", 0.7167, 0.8488, 0.8591], ["O", 0.8146, 0.7006, 0.8184], ["Ga", 0.2395, 0.9871, 0.7078], ["O", 0.9728, 0.4923, 0.6214], ["Al", 0.5742, 0.7047, 0.7329], ["O", 0.4954, 0.4901, 0.9645], ["O", 0.0823, 0.1513, 0.867], ["Ga", 0.6499, 0.9934, 0.9456], ["Ga", 0.6541, 0.1192, 0.6425], ["Al", 0.2104, 0.8156, 0.8028], ["O", 0.1188, 0.2791, 0.7241], ["O", 0.4029, 0.0275, 0.9152], ["O", 0.5332, 0.3365, 0.9168], ["O", 0.4653, 0.4662, 0.6214], ["O", 0.0644, 0.4247, 0.8561], ["O", 0.9684, 0.3572, 0.6722], ["Ga", 0.3345, 0.504, 0.6374], ["Ga", 0.7451, 0.5363, 0.7105], ["O", 0.5836, 0.9165, 0.8175], ["Ga", 0.7608, 0.9736, 0.8889], ["O", 0.6521, 0.9693, 0.6604], ["O", 0.3465, 0.8075, 0.6674], ["O", 0.8769, 0.98, 0.8028], ["O", 0.9101, 0.6171, 0.729], ["Al", 0.0261, 0.7542, 0.7519], ["O", 0.2242, 0.0493, 0.8799], ["O", 0.2515, 0.7314, 0.8287], ["O", 0.3812, 0.6655, 0.8626], ["O", 0.2277, 0.5313, 0.906], ["O", 0.57, 0.2608, 0.8715], ["O", 0.3863, 0.3867, 0.8744], ["O", 0.627, 0.2137, 0.6696], ["O", 0.2202, 0.9918, 0.6685], ["O", 0.8259, 0.1118, 0.9613], ["Ga", 0.1846, 0.6038, 0.8634], ["O", 0.7284, 0.2396, 0.9255], ["O", 0.196, 0.8954, 0.964], ["O", 0.1416, 0.9294, 0.8139], ["O", 0.8303, 0.5019, 0.6784], ["O", 0.4353, 0.977, 0.8582], ["O", 0.6285, 0.6066, 0.7097], ["O", 0.099, 0.7111, 0.7781], ["Al", 0.5554, 0.4097, 0.8834], ["Ga", 0.7824, 0.3083, 0.6917], ["Ga", 0.0466, 0.6494, 0.702], ["Ga", 0.1449, 0.0852, 0.6489], ["Al", 0.3624, 0.0189, 0.9504], ["Ga", 0.267, 0.2098, 0.8597], ["O", 0.8227, 0.117, 0.8612], ["O", 0.1557, 0.366, 0.6213], ["Al", 0.4812, 0.3234, 0.6367], ["Ga", 0.4358, 0.8219, 0.841], ["O", 0.8724, 0.009, 0.7325], ["O", 0.0148, 0.0135, 0.9616], ["Ga", 0.818, 0.9058, 0.766], ["O", 0.1481, 0.8141, 0.7228], ["O", 0.6147, 0.8648, 0.715], ["O", 0.4017, 0.5989, 0.7205], ["O", 0.6892, 0.5609, 0.873], ["Al", 0.0266, 0.8646, 0.9509], ["Ga", 0.5638, 0.0362, 0.79], ["O", 0.3097, 0.1836, 0.6247], ["Ga", 0.2929, 0.9306, 0.8839], ["O", 0.6719, 0.8178, 0.6197], ["O", 0.1449, 0.0672, 0.7227], ["Ga", 0.1257, 0.4386, 0.9365]]}, "definitions": "The barrier for holes is the channel's valence edge less the insulator's, and that for electrons is the insulator's conduction edge less the channel's. By our own rule, the glass's valence edge passes over one filled level for every 20 anions, which in oxides usually puts it 0.2 to 0.7 eV under the highest, and with nitrogen can put it further. Its conduction edge passes over up to as many empty levels that are spread over fewer than ten atoms.", "run_times": ["r²SCAN and HSE06 on the channel's crystal (4 atoms): 11 s on 16 vCPUs (Intel Xeon).", "melt, quench and vibrations of the glass with PET-MAD, 6 runs (125 atoms): 1,262 to 3,240 s each on 4 vCPUs (AMD EPYC, Intel Xeon).", "r²SCAN relaxation of the glass in the DFT code, 6 runs (125 atoms): 113 to 561 s each on 16 vCPUs (AMD EPYC, Intel Xeon).", "levels of the glass in the DFT code, once with HSE06 and twice with dielectric-dependent PBE0, 6 runs (125 atoms): 274 to 1,217 s each on 16 vCPUs (AMD EPYC, Intel Xeon).", "melt and quench of the insulator on the channel with PET-MAD, 10 runs (302 atoms): 738 to 2,242 s each on 16 vCPUs (AMD EPYC, Intel Xeon).", "r²SCAN relaxation of the stack in the DFT code, 10 runs (392 atoms): 345 to 750 s each on 16 vCPUs (AMD EPYC, Intel Xeon)."]}